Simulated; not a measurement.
{"formula": "Ca2RuO4", "space_group": "P2_1/c", "property": "dilute substitutional solute", "of": {"solute": "Co"}, "method": {"name": "r²SCAN supercell, relaxed in a fixed cell and corrected for its strain", "program": "dft", "known_error": "In pure non-magnetic metals, plain r²SCAN missed 22 measured heats of solution by 0.13 eV on average and up to 0.5, 32 changes of volume by 0.6 Å³ and up to 3.8, with transition metals' the worst, and 18 bindings with a vacancy by 0.07 eV and up to 0.2, and all three heats at saturation were 0.3 to 0.7 eV too high; no compound was checked; no magnet was checked in this functional."}, "notes": ["An element's sites are numbered in the order in which the structure lists them.", "The remaining notes are on the crystal's structure and ground state.", "Without a U, r²SCAN can turn an insulating oxide or halide with moments into a metal.", "r²SCAN can give a metal moments that are too large, or that the real one lacks, and can choose the wrong order."], "caution": "The crystal's structure or ground state is in some doubt; see the notes after the results.", "structure": {"cell": {"a": 6.587, "b": 5.392, "c": 5.359, "beta": 112.57}, "sites": [["Ca", "4e", 0.3018, 0.0145, 0.6794], ["Ru", "2a", 0, 0, 0], ["O", "4e", 0.04, 0.6962, 0.8229], ["O", "4e", 0.3313, 0.0541, 0.1442]], "relaxed_in": "r²SCAN", "starting_structure": "a calculated one from the Materials Project"}, "values": {"replaces": "Ru", "heat_of_solution_from_its_element_eV": -0.86, "chemical_potential_of_the_replaced_atom_for_that_heat_from_its_element_eV": -0.4, "change_of_volume_Å3_per_solute_atom": -6.9, "solute_moment_μB": 0.1}, "ground_state": {"method": "r²SCAN", "program": "dft", "energy_above_hull_meV_per_atom": 24, "magnetic_order": "ferromagnetic"}, "notes_on_the_results": {"notes": ["One atom of Co took the place of one of Ru or Ca or O in a ferromagnetic supercell of 112 atoms that repeats every 8.5 Å, and the atoms were relaxed in the fixed cell. Each of eight unlike sites was calculated.", "Its heat of solution on Ru is −0.86 eV, counted from ferromagnetic fcc Co (space group Fm-3m, lower in r²SCAN than its usual form), so dissolving it gives off heat. By these energies the host lies above a mixture of other phases, and so can't grow in equilibrium. The conditions that those would set stand in for its growth, and of them the one that favours the solute most is taken, with a chemical potential, counted from the element at 0 K, of −0.40 eV for Ru, in equilibrium with solid CaO from the Materials Project, solid CaRuO₃ from the Materials Project and solid Ca₄Ru₂O₉ (structure by analogy). The heat would be −0.85 eV on Ru, 0.45 eV on Ca, 0.47 eV on Ca, 3.70 eV on O1, 3.70 eV on O1, 5.00 eV on O2 and 5.07 eV on O2, in the growth that favours each. So those differences needn't be site preferences. The Co prefers the site of Ru to that of Ca by 1.31 eV where the host is grown poorest in Ru or Ca, and the site of Ru to that of Ca by 1.11 eV where it is poorest in O. At saturation the heat on Ru is −0.03 eV, with chemical potentials, counted from the elements at 0 K, of −0.82 eV for Co and −0.40 eV for Ru, in equilibrium with solid CaO from the Materials Project, solid CaRuO₃ from the Materials Project, solid Co₃O₄ from the Materials Project and solid Ca₄Ru₂O₉ (structure by analogy). That heat depends on how stable solid Ca₄Ru₂O₉ really is, for which only a predicted structure was used. With little or no cost even then, it may dissolve far beyond the dilute limit, or form a compound that isn't listed. The host lies 24 meV per atom above its competing phases of other formulas, and is taken as level with them for the chemical potentials, which is a convention: setting them by the host and some of those phases could move a heat by many times that much. r²SCAN puts the magnetic metal Co too low in energy beside many of its compounds, so a heat that is counted from it may be some tenths of an eV too high, above all where the solute loses its moment.", "With the Co on Ru, relaxing moves the nearest atoms: 6 O by 0.05 Å inwards. The Co stays on the site, and as nearest neighbours has 6 O at 1.91 to 1.98 Å. By the cell's stress and the host's bulk modulus, each atom of Co would shrink the crystal by 6.9 Å³, or 55% of a mean atom's volume. For the fixed cell's strain, 0.01 eV has been taken off its energy there. The Co has a moment of 0.14 μB, along the host's. It changes the crystal's net moment by −1.00 μB.", "On Ru the Co would change the volume by −6.7 Å³, has a moment of 0.14 μB along the host's, and has 6 O at 1.92 to 1.98 Å. On Ca it would change the volume by −5.3 Å³, has a moment of 2.52 μB along the host's, and has 5 O at 1.99 to 2.62 Å. On Ca it would change the volume by −5.1 Å³, has a moment of 2.52 μB along the host's, and has 5 O at 1.99 to 2.65 Å. On O1 it would change the volume by +2.5 Å³, ends 1.84 Å off the site, has a moment of 1.98 μB along the host's, and has 2 O at 1.86 Å.", "No site between the atoms was calculated. Each cell was relaxed again after the Co had been pushed 0.3 Å off its place, so that no symmetry could hold it. That gained no more than 0.02 eV. A lower form may still have been missed. Zero-point motion and the entropy of vibrations are left out.", "The remaining notes are on the crystal's structure and ground state.", "The crystal's relaxation began in space group Cmce with 14 atoms in the primitive cell, and didn't keep that symmetry.", "The gap depends on the magnetic order: on the k-points of the final runs in r²SCAN, an order with opposed spins at +6.4 meV per Ru has a gap of about 0.6 eV, where the given order has none.", "The ground state leaves out spin–orbit coupling, which is strong on Ru, and can change or remove the moments, and with them the order and any gap."]}, "run_times": {"this_property": ["Choice of a supercell, 2 runs: 1 to 2 s each on 16 vCPUs.", "r²SCAN single point (56 atoms, 210 k-points, spin-polarised): 16 s on one H100 GPU.", "r²SCAN single point, 20 runs (spin-polarised): from 1.9 min (112 atoms, 12 k-points) to 27 min (112 atoms, 105 k-points) on 16 vCPUs, summing to 1.7 h.", "r²SCAN single point, 6 runs (112 atoms, 105 k-points, spin-polarised): 8.8 to 15 min each on 32 vCPUs (AMD EPYC), summing to 66 min.", "r²SCAN relaxation in a fixed cell, 26 runs (112 atoms, 12 k-points, spin-polarised): from 1.7 min (5 steps) to 16 min (17 steps) on 16 vCPUs, summing to 2.6 h.", "Together these used 104 vCPU-hours and 16 s of an H100.", "Its runs, timed or not, include those on the perfect crystal, but not any shared ones behind its elements' energies and its competing phases."]}}